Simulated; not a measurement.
{"series": "ZrO2 with 1 X on cation sites and 2 Nb on cation sites, in a cell of 32 formula units, stress-free", "what_changes": "the element X", "about": "These values are gathered from the members' own records, and the series may have further members that aren't given here. A pair of members is compared in the methods that have both. The methods disagree on it if two put it in opposite orders, each by more than any stated margin, and it's otherwise too close to tell if one is within that margin. Signs are counted likewise. A percentage is null where the mean size is within the margin. Agreement between methods doesn't show that they're right.", "quantities": [{"quantity": "the monoclinic (P2₁/c) phase's energy over the polar phase's, in meV per formula unit", "methods_and_checks": ["DFT, from structures that the learned potential PET-MAD proposed. Each semilocal functional has its own relaxations, and any other method is a single point on those of r²SCAN+rVV10. The nearest checks against measurements follow, for r²SCAN+rVV10. The tetragonal phase's energy over the monoclinic's at 0 K, against the heats of that change in hot HfO2 and ZrO2: 28% too high on 2 values (mark 30%); the change is 98% off. This missed our marks. Whether the dopants with which one lab found a high remanent polarisation (Y, La, Sr, Ba, Nd, Sm and Er) favour polar over monoclinic HfO2, at 6.25%, more than those with a low one (Al, Ga, In, Mg, Co and Ni): 42 of 42 pairs go the right way. This met our marks. The order within either group wasn't tested. Which way HfO2's phases move with more Y, Sr, Ba, Mg or Ce, against experiment: 5 of 6 go the right way. This met our marks. The wrong one is Mg's."], "members": [{"member": "Mg", "r²SCAN+rVV10": -32.7, "r²SCAN": -48.2, "PBEsol": -50.7, "LDA": -37.9, "HSE06": -59.6}, {"member": "Ca", "r²SCAN+rVV10": -31.3, "r²SCAN": -46.6, "PBEsol": -49.4, "LDA": -36.9, "HSE06": -57.7}, {"member": "Sr", "r²SCAN+rVV10": -28.4, "r²SCAN": -43.3, "PBEsol": -46.3, "LDA": -33.9, "HSE06": -54.3}, {"member": "Ba", "r²SCAN+rVV10": -26.7, "r²SCAN": -40.5, "PBEsol": -43.6, "LDA": -32.0, "HSE06": -50.9}], "agreement": {"margin": 2.0, "all methods": {"on_each_member's_sign": {"agree": 4, "disagree": 0}, "on_each_pair's_order": {"agree": 4, "disagree": 0, "too_close_to_tell": 2}}, "r²SCAN against r²SCAN+rVV10": {"on_each_member's_sign": {"agree": 4, "disagree": 0}, "on_each_pair's_order": {"agree": 4, "disagree": 0, "too_close_to_tell": 2}, "mean_difference": -14.9, "mean_absolute_difference_as_percent_of_the_mean_size": 50.0, "mean_absolute_difference_in_changes_between_members_as_percent_of_their_mean_size": 26.3}, "PBEsol against r²SCAN+rVV10": {"on_each_member's_sign": {"agree": 4, "disagree": 0}, "on_each_pair's_order": {"agree": 4, "disagree": 0, "too_close_to_tell": 2}, "mean_difference": -17.7, "mean_absolute_difference_as_percent_of_the_mean_size": 59.5, "mean_absolute_difference_in_changes_between_members_as_percent_of_their_mean_size": 17.7}, "LDA against r²SCAN+rVV10": {"on_each_member's_sign": {"agree": 4, "disagree": 0}, "on_each_pair's_order": {"agree": 4, "disagree": 0, "too_close_to_tell": 2}, "mean_difference": -5.4, "mean_absolute_difference_as_percent_of_the_mean_size": 18.1, "mean_absolute_difference_in_changes_between_members_as_percent_of_their_mean_size": 6.7}, "HSE06 against r²SCAN+rVV10": {"on_each_member's_sign": {"agree": 4, "disagree": 0}, "on_each_pair's_order": {"agree": 4, "disagree": 0, "too_close_to_tell": 2}, "mean_difference": -25.9, "mean_absolute_difference_as_percent_of_the_mean_size": 86.8, "mean_absolute_difference_in_changes_between_members_as_percent_of_their_mean_size": 41.1}}}, {"quantity": "the tetragonal (P4₂/nmc) phase's energy over the polar phase's, in meV per formula unit", "methods_and_checks": ["DFT, from structures that the learned potential PET-MAD proposed. Each semilocal functional has its own relaxations, and any other method is a single point on those of r²SCAN+rVV10. The nearest checks against measurements follow, for r²SCAN+rVV10. The tetragonal phase's energy over the monoclinic's at 0 K, against the heats of that change in hot HfO2 and ZrO2: 28% too high on 2 values (mark 30%); the change is 98% off. This missed our marks. Whether the dopants with which one lab found a high remanent polarisation (Y, La, Sr, Ba, Nd, Sm and Er) favour polar over monoclinic HfO2, at 6.25%, more than those with a low one (Al, Ga, In, Mg, Co and Ni): 42 of 42 pairs go the right way. This met our marks. The order within either group wasn't tested. Which way HfO2's phases move with more Y, Sr, Ba, Mg or Ce, against experiment: 5 of 6 go the right way. This met our marks. The wrong one is Mg's."], "members": [{"member": "Mg", "r²SCAN+rVV10": 19.2, "r²SCAN": 21.4, "PBEsol": 20.1, "LDA": 7.1, "HSE06": 21.9}, {"member": "Ca", "r²SCAN+rVV10": 16.2, "r²SCAN": 19.2, "PBEsol": 9.3, "LDA": -4.2, "HSE06": 19.6}, {"member": "Sr", "r²SCAN+rVV10": 13.6, "r²SCAN": 16.4, "PBEsol": 5.3, "LDA": -7.6, "HSE06": 17.1}, {"member": "Ba", "r²SCAN+rVV10": 15.9, "r²SCAN": 16.5, "PBEsol": 16.1, "LDA": -4.6, "HSE06": 16.2}], "agreement": {"margin": 2.0, "all methods": {"on_each_member's_sign": {"agree": 1, "disagree": 3}, "on_each_pair's_order": {"agree": 4, "disagree": 1, "too_close_to_tell": 1}}, "r²SCAN against r²SCAN+rVV10": {"on_each_member's_sign": {"agree": 4, "disagree": 0}, "on_each_pair's_order": {"agree": 4, "disagree": 0, "too_close_to_tell": 2}, "mean_difference": 2.15, "mean_absolute_difference_as_percent_of_the_mean_size": 13.3, "mean_absolute_difference_in_changes_between_members_as_percent_of_their_mean_size": 45.6}, "PBEsol against r²SCAN+rVV10": {"on_each_member's_sign": {"agree": 4, "disagree": 0}, "on_each_pair's_order": {"agree": 5, "disagree": 0, "too_close_to_tell": 1}, "mean_difference": -3.52, "mean_absolute_difference_as_percent_of_the_mean_size": 25.1, "mean_absolute_difference_in_changes_between_members_as_percent_of_their_mean_size": 202.9}, "LDA against r²SCAN+rVV10": {"on_each_member's_sign": {"agree": 1, "disagree": 3}, "on_each_pair's_order": {"agree": 5, "disagree": 0, "too_close_to_tell": 1}, "mean_difference": -18.6, "mean_absolute_difference_as_percent_of_the_mean_size": 114.3, "mean_absolute_difference_in_changes_between_members_as_percent_of_their_mean_size": 160.2}, "HSE06 against r²SCAN+rVV10": {"on_each_member's_sign": {"agree": 4, "disagree": 0}, "on_each_pair's_order": {"agree": 4, "disagree": 0, "too_close_to_tell": 2}, "mean_difference": 2.48, "mean_absolute_difference_as_percent_of_the_mean_size": 15.3, "mean_absolute_difference_in_changes_between_members_as_percent_of_their_mean_size": 60.2}}}, {"quantity": "the polar phase's gap, in eV", "methods_and_checks": ["DFT, from structures that the learned potential PET-MAD proposed. Each semilocal functional has its own relaxations, and any other method is a single point on those of r²SCAN+rVV10. The gap counts a defect's level. The nearest checks against measurements follow. The HSE06 gap, against a film of Hf0.5Zr0.5O2: 6% too high on 1 value (mark 10%). This met our marks."], "members": [{"member": "Mg", "r²SCAN+rVV10": 3.55, "r²SCAN": 3.57, "PBEsol": 3.13, "LDA": 3.14, "HSE06": 4.64}, {"member": "Ca", "r²SCAN+rVV10": 3.56, "r²SCAN": 3.57, "PBEsol": 3.14, "LDA": 3.15, "HSE06": 4.65}, {"member": "Sr", "r²SCAN+rVV10": 3.53, "r²SCAN": 3.54, "PBEsol": 3.11, "LDA": 3.12, "HSE06": 4.62}, {"member": "Ba", "r²SCAN+rVV10": 3.31, "r²SCAN": 3.36, "PBEsol": 2.92, "LDA": 2.88, "HSE06": 4.39}], "agreement": {"margin": 0.03, "all methods": {"on_each_member's_sign": {"agree": 4, "disagree": 0}, "on_each_pair's_order": {"agree": 3, "disagree": 0, "too_close_to_tell": 3}}, "r²SCAN against r²SCAN+rVV10": {"on_each_member's_sign": {"agree": 4, "disagree": 0}, "on_each_pair's_order": {"agree": 3, "disagree": 0, "too_close_to_tell": 3}, "mean_difference": 0.0225, "mean_absolute_difference_as_percent_of_the_mean_size": 0.6, "mean_absolute_difference_in_changes_between_members_as_percent_of_their_mean_size": 16.9}, "PBEsol against r²SCAN+rVV10": {"on_each_member's_sign": {"agree": 4, "disagree": 0}, "on_each_pair's_order": {"agree": 3, "disagree": 0, "too_close_to_tell": 3}, "mean_difference": -0.412, "mean_absolute_difference_as_percent_of_the_mean_size": 11.8, "mean_absolute_difference_in_changes_between_members_as_percent_of_their_mean_size": 11.7}, "LDA against r²SCAN+rVV10": {"on_each_member's_sign": {"agree": 4, "disagree": 0}, "on_each_pair's_order": {"agree": 3, "disagree": 0, "too_close_to_tell": 3}, "mean_difference": -0.415, "mean_absolute_difference_as_percent_of_the_mean_size": 11.9, "mean_absolute_difference_in_changes_between_members_as_percent_of_their_mean_size": 7.8}, "HSE06 against r²SCAN+rVV10": {"on_each_member's_sign": {"agree": 4, "disagree": 0}, "on_each_pair's_order": {"agree": 3, "disagree": 0, "too_close_to_tell": 3}, "mean_difference": 1.09, "mean_absolute_difference_as_percent_of_the_mean_size": 31.2, "mean_absolute_difference_in_changes_between_members_as_percent_of_their_mean_size": 3.9}}}, {"quantity": "the barrier to uniform reversal by the tetragonal structure, in meV per formula unit", "methods_and_checks": ["DFT, from structures that the learned potential PET-MAD proposed. Each semilocal functional has its own relaxations, and any other method is a single point on those of r²SCAN+rVV10. A barrier is its top over the starting state, so it leaves out the larger climb from any lower structure on the way. Barriers have no measured values. The nearest checks against measurements follow, for r²SCAN+rVV10. The steepest slope of a uniform reversal's energy against its polarisation, on the route where it's least, against the coercive fields along c of (111) HfO2 films with Ce, Y or Zr: 7.7 times as large on 5 values (mark 50%). This missed our marks. Films switch by nuclei and moving walls."], "members": [{"member": "Mg", "r²SCAN+rVV10": 35.0, "r²SCAN": 32.4, "PBEsol": 35.6, "LDA": 35.3, "HSE06": 31.7}, {"member": "Ca", "note": "Its own record lists a doubt. In PBEsol the band by the tetragonal structure settled on another way than in r²SCAN+rVV10, so its top (40.3 meV per formula unit) isn't counted as this route's barrier. In LDA the band by the tetragonal structure settled on another way than in r²SCAN+rVV10, so its top (39.9 meV per formula unit) isn't counted as this route's barrier.", "r²SCAN+rVV10": 36.9, "r²SCAN": 34.2, "HSE06": 33.9}, {"member": "Sr", "r²SCAN+rVV10": 33.6, "r²SCAN": 31.2, "PBEsol": 33.8, "LDA": 32.4, "HSE06": 30.9}, {"member": "Ba", "r²SCAN+rVV10": 33.7, "r²SCAN": 30.5, "PBEsol": 33.5, "LDA": 33.0, "HSE06": 29.7}], "agreement": {"margin": 2.0, "all methods": {"on_each_member's_sign": {"agree": 4, "disagree": 0}, "on_each_pair's_order": {"agree": 2, "disagree": 0, "too_close_to_tell": 4}}, "r²SCAN against r²SCAN+rVV10": {"on_each_member's_sign": {"agree": 4, "disagree": 0}, "on_each_pair's_order": {"agree": 2, "disagree": 0, "too_close_to_tell": 4}, "mean_difference": -2.73, "mean_absolute_difference_as_percent_of_the_mean_size": 7.8, "mean_absolute_difference_in_changes_between_members_as_percent_of_their_mean_size": null}, "HSE06 against r²SCAN+rVV10": {"on_each_member's_sign": {"agree": 4, "disagree": 0}, "on_each_pair's_order": {"agree": 2, "disagree": 0, "too_close_to_tell": 4}, "mean_difference": -3.25, "mean_absolute_difference_as_percent_of_the_mean_size": 9.3, "mean_absolute_difference_in_changes_between_members_as_percent_of_their_mean_size": null}, "PBEsol against r²SCAN+rVV10": {"on_each_member's_sign": {"agree": 3, "disagree": 0}, "on_each_pair's_order": {"agree": 0, "disagree": 0, "too_close_to_tell": 3}, "mean_difference": 0.2, "mean_absolute_difference_as_percent_of_the_mean_size": 1.0, "mean_absolute_difference_in_changes_between_members_as_percent_of_their_mean_size": null}, "LDA against r²SCAN+rVV10": {"on_each_member's_sign": {"agree": 3, "disagree": 0}, "on_each_pair's_order": {"agree": 0, "disagree": 0, "too_close_to_tell": 3}, "mean_difference": -0.533, "mean_absolute_difference_as_percent_of_the_mean_size": 2.2, "mean_absolute_difference_in_changes_between_members_as_percent_of_their_mean_size": null}}}, {"quantity": "the barrier to uniform reversal across the cation planes, in meV per formula unit", "methods_and_checks": ["DFT, from structures that the learned potential PET-MAD proposed. Each semilocal functional has its own relaxations, and any other method is a single point on those of r²SCAN+rVV10. A barrier is its top over the starting state, so it leaves out the larger climb from any lower structure on the way. Barriers have no measured values. The nearest checks against measurements follow, for r²SCAN+rVV10. The steepest slope of a uniform reversal's energy against its polarisation, on the route where it's least, against the coercive fields along c of (111) HfO2 films with Ce, Y or Zr: 7.7 times as large on 5 values (mark 50%). This missed our marks. Films switch by nuclei and moving walls."], "members": [{"member": "Mg", "r²SCAN+rVV10": 123.7, "r²SCAN": 136.3, "PBEsol": 128.9, "LDA": 125.4, "HSE06": 156.1}, {"member": "Ca", "r²SCAN+rVV10": 125.2, "r²SCAN": 137.3, "PBEsol": 129.2, "LDA": 126.5, "HSE06": 156.9}, {"member": "Sr", "r²SCAN+rVV10": 121.3, "r²SCAN": 132.9, "PBEsol": 124.0, "LDA": 121.8, "HSE06": 151.7}, {"member": "Ba", "r²SCAN+rVV10": 113.2, "r²SCAN": 123.8, "PBEsol": 114.8, "LDA": 113.1, "HSE06": 141.1}], "agreement": {"margin": 2.0, "all methods": {"on_each_member's_sign": {"agree": 4, "disagree": 0}, "on_each_pair's_order": {"agree": 5, "disagree": 0, "too_close_to_tell": 1}}, "r²SCAN against r²SCAN+rVV10": {"on_each_member's_sign": {"agree": 4, "disagree": 0}, "on_each_pair's_order": {"agree": 5, "disagree": 0, "too_close_to_tell": 1}, "mean_difference": 11.7, "mean_absolute_difference_as_percent_of_the_mean_size": 9.7, "mean_absolute_difference_in_changes_between_members_as_percent_of_their_mean_size": 16.9}, "PBEsol against r²SCAN+rVV10": {"on_each_member's_sign": {"agree": 4, "disagree": 0}, "on_each_pair's_order": {"agree": 5, "disagree": 0, "too_close_to_tell": 1}, "mean_difference": 3.37, "mean_absolute_difference_as_percent_of_the_mean_size": 2.8, "mean_absolute_difference_in_changes_between_members_as_percent_of_their_mean_size": 31.5}, "LDA against r²SCAN+rVV10": {"on_each_member's_sign": {"agree": 4, "disagree": 0}, "on_each_pair's_order": {"agree": 5, "disagree": 0, "too_close_to_tell": 1}, "mean_difference": 0.85, "mean_absolute_difference_as_percent_of_the_mean_size": 0.7, "mean_absolute_difference_in_changes_between_members_as_percent_of_their_mean_size": 16.1}, "HSE06 against r²SCAN+rVV10": {"on_each_member's_sign": {"agree": 4, "disagree": 0}, "on_each_pair's_order": {"agree": 5, "disagree": 0, "too_close_to_tell": 1}, "mean_difference": 30.6, "mean_absolute_difference_as_percent_of_the_mean_size": 25.3, "mean_absolute_difference_in_changes_between_members_as_percent_of_their_mean_size": 38.5}}}, {"quantity": "the barrier on the lowest free path found, in meV per formula unit", "methods_and_checks": ["DFT, from structures that the learned potential PET-MAD proposed. Each semilocal functional has its own relaxations, and any other method is a single point on those of r²SCAN+rVV10. A barrier is its top over the starting state, so it leaves out the larger climb from any lower structure on the way. On a free path the rows of atoms needn't reverse in step, so its barrier depends on the cell's size. The main method is r²SCAN+rVV10. The other methods have only the saddle that is highest in the main one. Barriers have no measured values. The nearest checks against measurements follow, for r²SCAN+rVV10. The steepest slope of a uniform reversal's energy against its polarisation, on the route where it's least, against the coercive fields along c of (111) HfO2 films with Ce, Y or Zr: 7.7 times as large on 5 values (mark 50%). This missed our marks. Films switch by nuclei and moving walls."], "members": [{"member": "Mg", "r²SCAN+rVV10": 31.3, "r²SCAN": 29.3, "PBEsol": 31.5, "LDA": 28.4, "HSE06": 28.7}, {"member": "Ca", "r²SCAN+rVV10": 31.3, "r²SCAN": 29.3, "PBEsol": 31.3, "LDA": 28.2, "HSE06": 28.3}, {"member": "Sr", "r²SCAN+rVV10": 29.0, "r²SCAN": 26.6, "PBEsol": 29.1, "LDA": 26.6, "HSE06": 25.8}, {"member": "Ba", "r²SCAN+rVV10": 29.4, "r²SCAN": 24.6, "PBEsol": 29.2, "LDA": 28.3, "HSE06": 24.5}], "agreement": {"margin": 2.0, "all methods": {"on_each_member's_sign": {"agree": 4, "disagree": 0}, "on_each_pair's_order": {"agree": 0, "disagree": 0, "too_close_to_tell": 6}}, "r²SCAN against r²SCAN+rVV10": {"on_each_member's_sign": {"agree": 4, "disagree": 0}, "on_each_pair's_order": {"agree": 2, "disagree": 0, "too_close_to_tell": 4}, "mean_difference": -2.8, "mean_absolute_difference_as_percent_of_the_mean_size": 9.3, "mean_absolute_difference_in_changes_between_members_as_percent_of_their_mean_size": null}, "PBEsol against r²SCAN+rVV10": {"on_each_member's_sign": {"agree": 4, "disagree": 0}, "on_each_pair's_order": {"agree": 2, "disagree": 0, "too_close_to_tell": 4}, "mean_difference": 0.025, "mean_absolute_difference_as_percent_of_the_mean_size": 0.4, "mean_absolute_difference_in_changes_between_members_as_percent_of_their_mean_size": null}, "LDA against r²SCAN+rVV10": {"on_each_member's_sign": {"agree": 4, "disagree": 0}, "on_each_pair's_order": {"agree": 0, "disagree": 0, "too_close_to_tell": 6}, "mean_difference": -2.38, "mean_absolute_difference_as_percent_of_the_mean_size": 7.9, "mean_absolute_difference_in_changes_between_members_as_percent_of_their_mean_size": null}, "HSE06 against r²SCAN+rVV10": {"on_each_member's_sign": {"agree": 4, "disagree": 0}, "on_each_pair's_order": {"agree": 2, "disagree": 0, "too_close_to_tell": 4}, "mean_difference": -3.42, "mean_absolute_difference_as_percent_of_the_mean_size": 11.3, "mean_absolute_difference_in_changes_between_members_as_percent_of_their_mean_size": null}}}, {"quantity": "the polarisation that reverses by the tetragonal structure, in μC/cm²", "methods_and_checks": ["DFT, from structures that the learned potential PET-MAD proposed. Each semilocal functional has its own relaxations, and any other method is a single point on those of r²SCAN+rVV10. The nearest checks against measurements follow, for r²SCAN+rVV10. The polarisation by the tetragonal route, against spontaneous ones inferred from Y-doped HfO2 films: 12% off on 3 values (mark 20%). This met our marks. That polarisation, against √3 times the remanent one of (111) HfO2 films with Ce, Y or Zr: 2.1 times as large on 5 values (mark 20%); the changes are 46% off; 2 of 2 go the right way. This missed our marks. A remanent value counts only the part of a film that is polar and switches."], "members": [{"member": "Mg", "r²SCAN+rVV10": 53.4, "r²SCAN": 51.1, "PBEsol": 54.3, "LDA": 56.6}, {"member": "Ca", "r²SCAN+rVV10": 53.9, "r²SCAN": 51.6, "PBEsol": 54.6, "LDA": 56.8}, {"member": "Sr", "r²SCAN+rVV10": 53.6, "r²SCAN": 51.1, "PBEsol": 54.2, "LDA": 56.6}, {"member": "Ba", "r²SCAN+rVV10": 53.6, "r²SCAN": 50.8, "PBEsol": 54.2, "LDA": 56.8}], "agreement": {"margin": 0.3, "all methods": {"on_each_member's_sign": {"agree": 4, "disagree": 0}, "on_each_pair's_order": {"agree": 0, "disagree": 0, "too_close_to_tell": 6}}, "r²SCAN against r²SCAN+rVV10": {"on_each_member's_sign": {"agree": 4, "disagree": 0}, "on_each_pair's_order": {"agree": 1, "disagree": 0, "too_close_to_tell": 5}, "mean_difference": -2.47, "mean_absolute_difference_as_percent_of_the_mean_size": 4.6, "mean_absolute_difference_in_changes_between_members_as_percent_of_their_mean_size": null}, "PBEsol against r²SCAN+rVV10": {"on_each_member's_sign": {"agree": 4, "disagree": 0}, "on_each_pair's_order": {"agree": 0, "disagree": 0, "too_close_to_tell": 6}, "mean_difference": 0.7, "mean_absolute_difference_as_percent_of_the_mean_size": 1.3, "mean_absolute_difference_in_changes_between_members_as_percent_of_their_mean_size": null}, "LDA against r²SCAN+rVV10": {"on_each_member's_sign": {"agree": 4, "disagree": 0}, "on_each_pair's_order": {"agree": 0, "disagree": 0, "too_close_to_tell": 6}, "mean_difference": 3.07, "mean_absolute_difference_as_percent_of_the_mean_size": 5.7, "mean_absolute_difference_in_changes_between_members_as_percent_of_their_mean_size": null}}}, {"quantity": "the polarisation that reverses across the cation planes, in μC/cm²", "methods_and_checks": ["DFT, from structures that the learned potential PET-MAD proposed. Each semilocal functional has its own relaxations, and any other method is a single point on those of r²SCAN+rVV10. The nearest checks against measurements follow, for r²SCAN+rVV10. The polarisation by the tetragonal route, against spontaneous ones inferred from Y-doped HfO2 films: 12% off on 3 values (mark 20%). This met our marks. That polarisation, against √3 times the remanent one of (111) HfO2 films with Ce, Y or Zr: 2.1 times as large on 5 values (mark 20%); the changes are 46% off; 2 of 2 go the right way. This missed our marks. A remanent value counts only the part of a film that is polar and switches."], "members": [{"member": "Mg", "r²SCAN+rVV10": 67.4, "r²SCAN": 69.0, "PBEsol": 67.1, "LDA": 66.7}, {"member": "Ca", "r²SCAN+rVV10": 66.3, "r²SCAN": 67.9, "PBEsol": 66.2, "LDA": 65.8}, {"member": "Sr", "r²SCAN+rVV10": 66.2, "r²SCAN": 67.9, "PBEsol": 66.1, "LDA": 65.7}, {"member": "Ba", "r²SCAN+rVV10": 65.8, "r²SCAN": 67.9, "PBEsol": 65.9, "LDA": 65.3}], "agreement": {"margin": 0.3, "all methods": {"on_each_member's_sign": {"agree": 4, "disagree": 0}, "on_each_pair's_order": {"agree": 3, "disagree": 0, "too_close_to_tell": 3}}, "r²SCAN against r²SCAN+rVV10": {"on_each_member's_sign": {"agree": 4, "disagree": 0}, "on_each_pair's_order": {"agree": 3, "disagree": 0, "too_close_to_tell": 3}, "mean_difference": 1.75, "mean_absolute_difference_as_percent_of_the_mean_size": 2.6, "mean_absolute_difference_in_changes_between_members_as_percent_of_their_mean_size": 32.7}, "PBEsol against r²SCAN+rVV10": {"on_each_member's_sign": {"agree": 4, "disagree": 0}, "on_each_pair's_order": {"agree": 3, "disagree": 0, "too_close_to_tell": 3}, "mean_difference": -0.1, "mean_absolute_difference_as_percent_of_the_mean_size": 0.2, "mean_absolute_difference_in_changes_between_members_as_percent_of_their_mean_size": 24.5}, "LDA against r²SCAN+rVV10": {"on_each_member's_sign": {"agree": 4, "disagree": 0}, "on_each_pair's_order": {"agree": 5, "disagree": 0, "too_close_to_tell": 1}, "mean_difference": -0.55, "mean_absolute_difference_as_percent_of_the_mean_size": 0.8, "mean_absolute_difference_in_changes_between_members_as_percent_of_their_mean_size": 12.2}}}]}